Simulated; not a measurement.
{"formula": "Ti2RhCu", "space_group": "P4/mmm", "property": "relaxed structure and formation energy", "method": {"name": "r²SCAN", "program": "dft", "known_error": "On alloys and other crystals with few anions or none in our tests, it missed measured formation enthalpies by 0.05 eV per atom and volumes by 1.5% on average. Its competing phases and elements may have used any of our builds. Put on one zero, their energies agreed within 0.13 meV per atom in nine of ten, but about one magnetic run in fifty ended in another state."}, "notes": ["A learned potential took the relaxation's first steps, and DFT finished it. No distortion of lower symmetry was looked for, except any that an order of spins or orbitals brings, so the crystal may be unstable against one.", "The hull is built from a list of measured and predicted phases of these elements, in the same method. Most of those were relaxed by a learned potential and then loosely by DFT, which in a few left the potential's cell as it was.", "In our tests the cohesive energies of 22 transition metals missed by 0.4 eV per atom on average, and a compound carries its elements' errors in proportion.", "The states at the Fermi level are averaged over about 0.1 eV.", "The formation energy is relative to ω-Ti (lower in r²SCAN than its usual form), fcc Rh and fcc Cu.", "Our list of phases has no other structure of this formula, so none was compared."], "caution": "Some of these results are doubtful; see the notes after them.", "structure": {"cell": {"a": 2.983, "c": 6.522}, "sites": [["Ti", "2g", 0, 0, 0.2536], ["Rh", "1c", 0.5, 0.5, 0], ["Cu", "1d", 0.5, 0.5, 0.5]], "relaxed_in": "r²SCAN", "before_relaxation": {"source": "a calculated one from the Alexandria database", "space_group": "P4/mmm", "cell": {"a": 3.114, "c": 6.109}, "sites": [["Ti", "2g", 0, 0, 0.2525], ["Rh", "1c", 0.5, 0.5, 0], ["Cu", "1d", 0.5, 0.5, 0.5]]}}, "values": {"formation_energy_eV_per_atom": -0.44, "energy_above_hull_meV_per_atom": 65, "cohesive_energy_eV_per_atom": 5.12, "band_gap_eV": 0.0, "states_at_fermi_level_per_eV_per_atom": 0.64, "unenhanced_sommerfeld_coefficient_mJ_per_K2_per_mol_of_atoms": 1.5, "density_g_per_cm3": 7.5, "volume_Å3_per_atom": 14.51, "magnetic_order": "antiferromagnetic", "kind_of_order_is_decided_in_this_method": true, "net_moment_μB_per_formula_unit": 0.0, "dimensions_of_bonding": 3, "is_polar": false, "nearest_neighbours_Å": {"Ti–Cu": 2.65, "Ti–Rh": 2.68}, "neighbours": {"Ti": "4 Cu at 2.65 Å, 4 Rh at 2.68 Å and 6 Ti (4 at 2.98, 1 at 3.21 and 1 at 3.31 Å)", "Rh": "8 Ti at 2.68 Å and 4 Rh at 2.98 Å", "Cu": "8 Ti at 2.65 Å and 4 Cu at 2.98 Å"}, "shortest_distances_of_other_pairs_Å": {"Rh–Cu": 3.26}, "lowest_mixture_of_other_formulas": [{"formula": "Ti2Rh", "space_group": "I4/mmm", "share_of_atoms": 0.562, "formation_energy_eV_per_atom": -0.667, "structure_is_from": "the Materials Project"}, {"formula": "TiCu4", "space_group": "Pnma", "share_of_atoms": 0.312, "formation_energy_eV_per_atom": -0.091, "structure_is_from": "the Materials Project"}, {"formula": "TiRh", "space_group": "Cmcm", "share_of_atoms": 0.125, "formation_energy_eV_per_atom": -0.814, "structure_is_by_analogy": true}], "energy_above_that_mixture_meV_per_atom": 65}, "notes_on_the_results": {"notes": ["DFT often gives a metal weak moments that the real one lacks, so this one's may not be real."]}, "run_times": {"relaxation_and_ground_state": ["The learned potential PET-MAD, first guess at the structure, which DFT may not use (4 atoms): 10 s on 4 vCPUs (Intel Xeon).", "r²SCAN single point, 11 runs: from 5 s (4 atoms, 512 k-points, light settings) to 33 s (8 atoms, 256 k-points, spin-polarised, light settings) on 4 vCPUs (Intel Xeon), summing to 2.9 min.", "r²SCAN relaxation, 3 runs (4 atoms): from 12 s (648 k-points, 6 steps) to 26 s (576 k-points, spin-polarised, 7 steps) on 4 vCPUs (Intel Xeon), summing to 54 s.", "r²SCAN relaxation, 5 runs: from 13 s (4 atoms, 3,584 k-points, 5 steps) to 22 s (4 atoms, 3,388 k-points, spin-polarised, 6 steps) on 16 vCPUs (AMD EPYC), summing to 86 s.", "r²SCAN single point with band energies (4 atoms, 3,388 k-points, bands at 325 k-points, spin-polarised): 14 s on 16 vCPUs (AMD EPYC).", "Together these used 42 vCPU-minutes."]}}